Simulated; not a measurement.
{"formula": "Ca2CoZnC", "space_group": "P4/mmm", "property": "orbital make-up of the electronic states", "method": {"name": "r²SCAN, with Löwdin's projections of the states", "program": "our DFT code", "known_error": "In our tests on 61 crystals, our DFT code and VASP agreed within 0.05 eV on a centre and 1 point on a share nine times in ten, but another choice of orbitals often changes a share by 10 to 60% of itself, and typically moves a centre by 0.1 eV, or by 0.3 for an early metal's d and 0.7 for a metal's p."}, "notes": ["Our DFT code projects the states on free atoms' orbitals, made orthogonal by Löwdin's method, and our own script averages over energy, so counts and shares are approximate.", "A shell's centre is the mean energy of the middle 80% of its filled states, over all its element's atoms, and its marks are the means around their 10% and 90% points. Its count includes its share of the bonds, so a formally empty shell has one too.", "In our tests against measurement (in arXiv:1505.05245 and arXiv:2007.11150), r²SCAN put the d states of Zn and Cd 1.6 to 3.2 eV too high.", "Energies are from the Fermi level, and states are counted down to −12 eV, or −17 for Zn 3d and C 2p. A shell may have gaps between its marks, so its centre is a mean and needn't be a level. Weight in a distant band can pull a mark far out, and the centre too.", "Densities of states are of both spins, and are converged to about 5%, except beside narrow peaks and in dips. Those at the Fermi level are averaged over about 0.1 eV, so beside a steep edge they take in its tail.", "The rest of the states lies in shells that aren't named, such as most elements' outer s, or in no orbital, as between the atoms. Most metals' empty p shells aren't projected on, so their neighbours' counts and shares take in part of that weight.", "The empty d shell of Ca is projected on for the shares, and not for the counts.", "The d shell of Ca is wide enough to take in part of the neighbours' states, so its weight at the Fermi level can be too high.", "The remaining notes are on the crystal's structure and ground state.", "r²SCAN puts the magnetic metals Cr, Fe and Co too low in energy beside many of their compounds, so one that has been made can seem unstable, most of all where that element is among its competing phases.", "r²SCAN can give a metal moments that are too large, or that the real one lacks, and can choose the wrong order."], "structure": {"cell": {"a": 5.1, "c": 3.618}, "sites": [["Ca", "2e", 0, 0.5, 0.5], ["Co", "1a", 0, 0, 0], ["Zn", "1c", 0.5, 0.5, 0], ["C", "1b", 0, 0, 0.5]], "relaxed_in": "r²SCAN", "starting_structure": "a calculated one from the Alexandria database"}, "values": {"filled_shells": {"Co 3d": {"electrons_per_atom": 7.8, "centre_eV": -2.06, "lower_mark_eV": -4.2, "upper_mark_eV": -0.7}, "Zn 3d": {"electrons_per_atom": 10.0, "centre_eV": -7.44, "lower_mark_eV": -7.5, "upper_mark_eV": -7.4}, "C 2p": {"electrons_per_atom": 3.8, "centre_eV": -2.9, "lower_mark_eV": -4.9, "upper_mark_eV": -1.2}}, "states_at_the_fermi_level_per_eV_per_atom": 0.46, "mean_states_per_eV_per_atom_in_ranges_from_the_fermi_level": {"−1.5 to 0 eV": 0.64, "−0.3 to 0 eV": 0.35, "0 to 0.3 eV": 0.55, "0 to 1.5 eV": 0.52}, "shares_at_the_fermi_level_percent": {"Ca 3d": 39, "Co 3d": 24, "C 2p": 7, "the rest": 30}, "states_at_the_fermi_level_per_eV_per_atom_of_its_element": {"Ca 3d": 0.45, "Co 3d": 0.55, "Zn 3d": 0.004, "C 2p": 0.16}}, "ground_state": {"method": "r²SCAN", "program": "our DFT code", "energy_above_hull_meV_per_atom": 122, "magnetic_order": "antiferromagnetic"}, "notes_on_the_results": {"notes": ["Within 1.5 eV of the Fermi level the density of states, per eV and atom and averaged over about 0.1 eV, is highest (1.25) at −1.00 eV. It stays above half of that from −1.28 to −0.83 eV. Within 1.5 eV of the Fermi level it is lowest (0.28) at −0.25 eV."]}, "run_times": {"this_property": ["Our DFT code, r²SCAN single point with density of states, 2 runs (10 atoms, 252 k-points, 1,573-point k-mesh for the density of states, spin-polarised): 41 to 44 s each on 16 vCPUs (Intel Xeon).", "Of these, the runs added for the analysis of the shells (methods run: r²SCAN) used 12 vCPU-minutes.", "Of these, the runs added for the analysis of the Fermi level (methods run: r²SCAN) used 11 vCPU-minutes.", "A calculation may also rest on runs that weren't added for it."]}}